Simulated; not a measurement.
{"formula": "KMgAlF6", "space_group": "Imma", "property": "band gap", "method": {"name": "HSE06, without phonons or spin–orbit coupling, but for the values that name the coupling", "program": "dft"}, "notes": ["HSE06's band edges were sought on its k-mesh, at points where the ground state's bands lie at or near their edges, and where its own levels pointed to a narrower gap. So a place that symmetry doesn't fix is usually taken from those bands, and is only rough.", "Coordinates of k are in the reciprocal axes of the conventional cell."], "caution": "The crystal's structure or ground state is in some doubt; see the notes after the results.", "values": {"band_gap_eV": 8.72, "gap_type": "indirect", "valence_top_at": "near k = (0, 0.6, 0)", "conduction_bottom_at": "Γ", "least_direct_gap_eV": 8.94, "least_direct_gap_at": "Γ", "band_gap_with_spin_orbit_eV": 8.72}, "structure": {"cell": {"a": 6.983, "b": 7.051, "c": 9.922}, "sites": [["K", "4e", 0, 0.25, 0.6398], ["Mg", "4a", 0, 0, 0], ["Al", "4c", 0.25, 0.25, 0.25], ["F", "4e", 0, 0.25, 0.3011], ["F", "4e", 0, 0.25, 0.9161], ["F", "16j", 0.2072, 0.069, 0.1275]], "relaxed_in": "r²SCAN", "starting_structure": "a calculated one from the Alexandria database"}, "ground_state": {"method": "r²SCAN", "program": "dft", "energy_above_hull_meV_per_atom": 10, "band_gap_eV": 7.4, "magnetic_order": "none"}, "notes_on_the_results": {"notes": ["Spin–orbit coupling doesn't change the gap in r²SCAN on this structure, and so is taken not to change HSE06's.", "The remaining notes are on the crystal's structure and ground state.", "The crystal lies 10 meV per atom above another structure of this formula, one built by analogy with a form of KCuAlF₆, in space group Pnma."], "on_the_method": {"known_error": "In our tests on 19 halides to which it gave over 6 eV, HSE06 was 2 eV narrower than the measured gap on average."}}, "run_times": {"this_property": ["HSE06 single point with band energies (18 atoms, 3×3×3 k-mesh, bands at 6 k-points): 11 s on 16 vCPUs (AMD EPYC).", "r²SCAN+SOC single point with band energies (18 atoms, 48 k-points, with a search for the band edges over many further k-points): 13 s on 16 vCPUs (AMD EPYC).", "Together these used 6.4 vCPU-minutes.", "Of these, the runs added for a study of the band edges with spin–orbit coupling (methods run: r²SCAN+SOC) used 3.5 vCPU-minutes.", "A calculation may also rest on runs that weren't added for it."]}}